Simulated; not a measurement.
{"formula": "HgCo2S4", "space_group": "Fd-3m", "property": "spin–orbit splittings at the band edges", "method": {"name": "r²SCAN with spin–orbit coupling", "program": "dft", "known_error": "In our tests on 11 semiconductors with no atom heavier than tellurium, r²SCAN's split-off energies were typically 5% under the measured ones (in Carrier and Wei, arXiv:cond-mat/0403409), while its gaps are usually too narrow, and its spin splittings have had only one test against measurement (Sakano et al., arXiv:1205.3005)."}, "notes": ["The bands, and so the gap, were made self-consistent with spin–orbit coupling, with no atom moved.", "The crystal has an inversion, which with time reversal keeps every level twofold, so no band's spins are split.", "Coordinates of k are in the reciprocal axes of the conventional cell."], "caution": "The crystal's structure or ground state is in some doubt; see the notes after the results.", "values": {"r²SCAN_gap_without_the_coupling_eV": 0.69, "r²SCAN_gap_with_the_coupling_eV": 0.65, "valence_top_at": "Γ", "conduction_bottom_at": "near k = (0.83, 0, 0)", "valence_split_off_energy_eV": 0.13, "valence_spin_splitting_meV": 0, "valence_spin_splitting_coefficient_α_eV_Å": 0, "conduction_spin_splitting_meV": 0, "conduction_spin_splitting_coefficient_α_eV_Å": 0}, "structure": {"origin_choice": 2, "cell": {"a": 9.853}, "sites": [["Hg", "8a", 0.125, 0.125, 0.125], ["Co", "16d", 0.5, 0.5, 0.5], ["S", "32e", 0.2703, 0.2703, 0.2703]], "relaxed_in": "r²SCAN", "starting_structure": "a calculated one, made by putting other elements into a structure from the Materials Project or the Crystallography Open Database and relaxing it with the learned potential PET-OMat"}, "ground_state": {"method": "r²SCAN", "program": "dft", "energy_above_hull_meV_per_atom": 21, "magnetic_order": "none"}, "notes_on_the_results": {"notes": ["Without the coupling, the valence edge at Γ is a threefold level. With it, the edge there is fourfold, counting spins, and a twofold level lies 133 meV lower, which is the split-off energy.", "Without the coupling, the conduction edge isn't a threefold level that lies clear of the other bands, so it gets no split-off energy.", "The remaining notes are on the crystal's structure and ground state.", "Without spin–orbit coupling, a narrow gap in r²SCAN of a compound of Sb, Te, Hg or Tl can be too wide as well as too narrow."]}, "run_times": {"this_property": ["r²SCAN+SOC single point with band energies (14 atoms, 4×4×4 k-mesh, with a search for the band edges over many further k-points): 9 s on 16 vCPUs (Intel Xeon)."]}}